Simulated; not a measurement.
{"formula": "TaNbGe2As2", "space_group": "P4mm", "property": "plasma frequency and Fermi velocity", "method": {"name": "r²SCAN", "program": "The DFT code and BoltzTraP2 26.3.1", "known_error": "In our tests on 28 metals, its plasma frequencies missed the measured ones by 13% in the median and were mostly too high, most of all in the magnets Fe and FeSn, at 1.7 and 2.6 times the measured."}, "notes": ["BoltzTraP2 interpolated the bands from 1240 irreducible k-points. The sums over the Fermi surface are at 300 K, without spin–orbit coupling. The plasma frequency is Drude's, unscreened. All electrons are taken to have one mean free path λ, which isn't calculated. Correlations that make electrons heavier are left out."], "values": {"plasma_frequency_eV": 2.46, "rms_fermi_velocity_1e5_m_per_s": 3.59, "resistivity_times_mean_free_path_1e-16_ohm_m2": 32.8, "lowest_plasma_frequency_eV": 2.21, "highest_plasma_frequency_eV": 2.57, "resistivity_times_mean_free_path_along_best_axis_1e-16_ohm_m2": 28.9, "resistivity_times_mean_free_path_along_worst_axis_1e-16_ohm_m2": 44.8}, "structure": {"cell": {"a": 3.587, "c": 7.914}, "sites": [["Ta", "1a", 0, 0, 0], ["Nb", "1b", 0.5, 0.5, 0.4762], ["Ge", "2c", 0.5, 0, 0.7387], ["As", "1a", 0, 0, 0.347], ["As", "1b", 0.5, 0.5, 0.1277]], "relaxed_in": "r²SCAN", "starting_structure": "a calculated one from the Open Quantum Materials Database"}, "ground_state": {"method": "r²SCAN", "program": "dft", "energy_above_hull_meV_per_atom": 28, "magnetic_order": "none"}, "notes_on_the_results": {"notes": ["The plasma frequency is 2.57 eV in the ab plane and 2.21 along c, with a root mean square of 2.46. On their own k-mesh, these sums have 0.30 states per eV and atom at the Fermi level.", "The resistivity times λ is 28.9 × 10⁻¹⁶ Ω m² in the ab plane and 44.8 along c, with a harmonic mean of 32.8."]}, "run_times": {"this_property": ["r²SCAN single point with band energies, 5 runs (6 atoms, 432 k-points): from 16 s (bands at 75 k-points) to 23 s (bands at 320 k-points) on 4 vCPUs (AMD EPYC), summing to 1.7 min.", "r²SCAN single point with band energies, 2 runs (6 atoms, 432 k-points): 7 s (bands at 455 k-points) and 23 s (bands at 1,240 k-points) on 16 vCPUs (AMD EPYC).", "BoltzTraP2, band interpolation and Boltzmann transport, 4 runs (6 atoms, 5 bands): from 3 s (75 irreducible k-points) to 12 s (1,240 irreducible k-points) on 4 vCPUs (AMD EPYC), summing to 23 s.", "Together these used 16 vCPU-minutes."]}}